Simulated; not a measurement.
{"formula": "Ba2InNbO6", "space_group": "Fm-3m", "property": "relaxed structure and formation energy", "method": {"name": "r²SCAN", "program": "dft", "known_error": "On oxides and halides in our tests, it missed measured formation enthalpies by 0.07 eV per atom and volumes by 1% on average. Its competing phases and elements may have used any of our builds. Put on one zero, their energies agreed within 0.13 meV per atom in nine of ten, but about one magnetic run in fifty ended in another state."}, "notes": ["A learned potential took the relaxation's first steps, and DFT finished it. No distortion of lower symmetry was looked for, except any that an order of spins or orbitals brings, so the crystal may be unstable against one.", "The hull is built from a list of measured and predicted phases of these elements, in the same method. Most of those were relaxed by a learned potential and then loosely by DFT, which in a few left the potential's cell as it was.", "In our tests the cohesive energies of 22 transition metals missed by 0.4 eV per atom on average, and a compound carries its elements' errors in proportion.", "The formation energy is relative to bcc Ba, tetragonal In, bcc Nb and O₂ molecules.", "Our list of phases has no other structure of this formula, so none was compared.", "In a wide-gap oxide of Ti, V, Nb, Ta, Mo or W, the gap in r²SCAN is typically 0 to 15% below the measured edge of absorption, by our tests."], "structure": {"cell": {"a": 8.307}, "sites": [["Ba", "8c", 0.25, 0.25, 0.25], ["In", "4a", 0, 0, 0], ["Nb", "4b", 0.5, 0.5, 0.5], ["O", "24e", 0.2603, 0, 0]], "relaxed_in": "r²SCAN", "before_relaxation": {"source": "a calculated one from the Materials Project", "space_group": "Fm-3m", "cell": {"a": 8.42}, "sites": [["Ba", "8c", 0.25, 0.25, 0.25], ["In", "4a", 0, 0, 0], ["Nb", "4b", 0.5, 0.5, 0.5], ["O", "24e", 0.2599, 0, 0]]}}, "values": {"formation_energy_eV_per_atom": -2.905, "energy_above_hull_meV_per_atom": 0, "cohesive_energy_eV_per_atom": 5.9, "band_gap_eV": 4.04, "gap_is_direct": false, "least_direct_gap_eV": 4.09, "density_g_per_cm3": 6.7, "volume_Å3_per_atom": 14.33, "magnetic_order": "none", "dimensions_of_bonding": 3, "is_polar": false, "nearest_neighbours_Å": {"Nb–O": 1.99, "In–O": 2.16, "Ba–O": 2.94}, "neighbours": {"Ba": "12 O at 2.94 Å [BaO₁₂ cuboctahedron]", "In": "6 O at 2.16 Å [InO₆ octahedron]", "Nb": "6 O at 1.99 Å [NbO₆ octahedron]", "O": "1 Nb at 1.99 Å, 1 In at 2.16 Å (Nb–O–In 180°) and 4 Ba at 2.94 Å"}, "shortest_distances_of_other_pairs_Å": {"Ba–In": 3.6, "Ba–Nb": 3.6}, "lowest_mixture_of_other_formulas": [{"formula": "Ba5Nb4O15", "space_group": "P-3m1", "share_of_atoms": 0.436, "formation_energy_eV_per_atom": -3.21, "structure_is_from": "the Materials Project"}, {"formula": "Ba4InNbO8", "space_group": "Cmmm", "share_of_atoms": 0.382, "formation_energy_eV_per_atom": -2.897, "structure_is_by_analogy": true}, {"formula": "In2O3", "space_group": "Ia-3", "share_of_atoms": 0.182, "formation_energy_eV_per_atom": -1.851, "structure_is_from": "the Materials Project"}], "energy_above_that_mixture_meV_per_atom": -61}, "notes_on_the_results": {"notes": ["Through its 12 O, Ba shares faces with 6 Ba, 4 In and 4 Nb, and corners with 12 Ba. Through its 6 O, In shares faces with 8 Ba, and corners with 6 Nb. Through its 6 O, Nb shares faces with 8 Ba, and corners with 6 In.", "The relaxed crystal is itself among the listed phases, one from the Materials Project, and the Materials Project or the COD lists a sample in its space group.", "No moments survive from a start with parallel spins.", "The band gap is indirect, from Γ to X. The least direct gap lies at X."]}, "run_times": {"relaxation_and_ground_state": ["r²SCAN single point, 2 runs (10 atoms): 7 s (7×7×7 k-mesh) and 14 s (4×4×4 k-mesh, spin-polarised) on 4 vCPUs.", "r²SCAN relaxation (10 atoms, 4×4×4 k-mesh, 5 steps): 8 s on 4 vCPUs (Intel Xeon).", "r²SCAN single point with band energies, 2 runs (10 atoms, 4×4×4 k-mesh): 4 s (bands at 12 k-points) and 7 s (bands at 33 k-points) on 4 vCPUs.", "Together these used 2.7 vCPU-minutes."]}}